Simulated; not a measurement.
{"formula": "Ba2Pd3AuGe4", "space_group": "P-4m2", "property": "electric field gradients and quadrupole couplings", "method": {"name": "r²SCAN", "program": "our DFT code", "known_error": "These runs use's own PAW data, which differ from the ground state's."}, "notes": ["The gradients are for atoms at rest. Vzz is the tensor's principal value of largest size. A coupling is the size of eQVzz/h, for the isotope's tabulated quadrupole moment Q (Stone, IAEA, INDC(NDS)-0833, 2021). A site's number counts its element's sites in the structure's order.", "Spin–orbit coupling is left out, which can move the gradients at and beside Au. In our tests it moved some heavy elements' by next to nothing, and Bi's in Bi₂Se₃ by over half."], "caution": "Some of these results are doubtful; see the notes after them.", "structure": {"cell": {"a": 4.546, "c": 10.395}, "sites": [["Ba", "2g", 0, 0.5, 0.2546], ["Pd", "1a", 0, 0, 0], ["Pd", "2g", 0, 0.5, 0.6198], ["Au", "1b", 0.5, 0.5, 0], ["Ge", "1c", 0.5, 0.5, 0.5], ["Ge", "1d", 0, 0, 0.5], ["Ge", "2g", 0, 0.5, 0.8756]], "relaxed_in": "r²SCAN", "starting_structure": "a calculated one from the Alexandria database"}, "values": {"sites": {"Ba": {"Vzz_1e21_V_per_m2": 0.79, "asymmetry": 0.64, "isotope": "137Ba", "quadrupole_coupling_size_MHz": 4.48, "highest_NQR_line_MHz": 2.39}, "Pd1": {"Vzz_1e21_V_per_m2": 4.84, "asymmetry": 0.0, "isotope": "105Pd", "quadrupole_coupling_size_MHz": 77.2, "highest_NQR_line_MHz": 23.2}, "Pd2": {"Vzz_1e21_V_per_m2": -0.77, "asymmetry": 0.18, "isotope": "105Pd", "quadrupole_coupling_size_MHz": 12.4, "highest_NQR_line_MHz": 3.68}, "Au": {"Vzz_1e21_V_per_m2": 10.2, "asymmetry": 0.0, "Vzz_axis": "along c", "isotope": "197Au", "quadrupole_coupling_size_MHz": 136, "highest_NQR_line_MHz": 67.8}, "Ge1": {"Vzz_1e21_V_per_m2": -9.97, "asymmetry": 0.0, "isotope": "73Ge", "quadrupole_coupling_size_MHz": 47.3, "highest_NQR_line_MHz": 7.88}, "Ge2": {"Vzz_1e21_V_per_m2": -10.4, "asymmetry": 0.0, "isotope": "73Ge", "quadrupole_coupling_size_MHz": 49.2, "highest_NQR_line_MHz": 8.21}, "Ge3": {"Vzz_1e21_V_per_m2": 0.93, "asymmetry": 0.79, "isotope": "73Ge", "quadrupole_coupling_size_MHz": 4.43, "highest_NQR_line_MHz": 0.699}}}, "ground_state": {"method": "r²SCAN", "program": "our DFT code", "energy_above_hull_meV_per_atom": 46, "magnetic_order": "none"}, "notes_on_the_results": {"notes": ["By Löwdin's projections in our DFT code, Au's d orbitals hold 9.57 electrons, and dxy + dx²−y² − (dxz + dyz)/2 − dz² is −0.02, with z along the axis of Vzz. These counts move charge from anions to cations, so they compare only between sites with like neighbours, and to about 0.03 electron. A positive imbalance makes Vzz more positive, but uneven p orbitals, which aren't counted, often outweigh it.", "The gradient at Pd1 and Pd2 is what is left of large parts that cancel. In our repeats of gradients over 0.3 × 10²¹ V/m² that passed our other checks, our DFT code's and VASP's sizes differed by over a quarter at 3 of 36 sites of Pd.", "The gradient at Au is less sure than the known error says. Those of linear gold(I) were 11 to 38% too small, and those of square-planar gold(III) up to 1.9 mm/s off, most of all where the measured one is near zero.", "At Ba, Pd1, Pd2, Ge1, Ge2 and Ge3, a coarser mesh of k-points may change the gradient by up to a quarter, or by 0.04 × 10²¹ V/m² where it is small."]}, "run_times": {"this_property": ["Our DFT code, r²SCAN single point with electric field gradients (10 atoms, 1,960 k-points): 86 s on 4 vCPUs (Intel Xeon).", "Our DFT code, r²SCAN single point with electric field gradients on a coarser k-mesh as a check (10 atoms, 864 k-points): 53 s on 4 vCPUs (Intel Xeon).", "Our DFT code, r²SCAN single point (10 atoms, 432 k-points): 67 s on 4 vCPUs (Intel Xeon).", "Together these used 14 vCPU-minutes."]}}